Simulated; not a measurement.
{"formula": "CsZnSnCl5", "space_group": "C2/c", "property": "Mössbauer parameters", "of": {"nucleus": "119Sn"}, "method": {"name": "r²SCAN+rVV10", "program": "dft", "known_error": "In our tests its isomer shifts missed 27 measured ones by 0.12 mm/s on average, and its splittings were typically a quarter off, and too large for tin(II)."}, "notes": ["The parameters are for atoms at rest. Velocities are for the γ ray of 23.87 keV. The splitting has the sign of eQVzz, for the excited level's tabulated quadrupole moment Q of −132 mb (Stone, IAEA, INDC(NDS)-0833, 2021).", "The isomer shift is against CaSnO₃ or SnO₂, from the density at the nucleus by a straight line that is fitted to the measured shifts of 27 sites. How well it ranks similar crystals hasn't been tested.", "Spin–orbit coupling is left out, which can move the gradients at and beside Sn. In our tests it moved some heavy elements' by next to nothing, and Bi's in Bi₂Se₃ by over half.", "The remaining notes are on the crystal's structure and ground state.", "The gap of a halide in r²SCAN+rVV10 is typically 25 to 35% too narrow, by our tests."], "values": {"sites": {"Sn": {"isomer_shift_mm_per_s": 4.35, "quadrupole_splitting_mm_per_s": 0.9, "Vzz_1e21_V_per_m2": -10.8, "asymmetry": 0.28, "Vzz_axis": "towards a neighbouring Cl"}}}, "structure": {"cell": {"a": 9.202, "b": 12.541, "c": 9.765, "beta": 114.91}, "sites": [["Cs", "4e", 0, 0.356, 0.25], ["Zn", "4e", 0, 0.6906, 0.25], ["Sn", "4a", 0, 0, 0], ["Cl", "4e", 0, 0.0917, 0.25], ["Cl", "8f", 0.109, 0.2109, 0.6226], ["Cl", "8f", 0.1825, 0.4139, 0.9356]], "relaxed_in": "r²SCAN+rVV10", "starting_structure": "a calculated one from the Alexandria database"}, "ground_state": {"method": "r²SCAN+rVV10", "program": "dft", "energy_above_hull_meV_per_atom": 61, "magnetic_order": "none"}, "notes_on_the_results": {"notes": ["By Löwdin's projections, Sn's valence shell holds 1.95 s and 1.28 p electrons, of which the p orbital along the axis of Vzz holds 0.48 electrons, and the two across it 0.40 each on average. These counts move charge from anions to cations, so they compare only between sites with like neighbours, and to about 0.03 electron. In our tests an imbalance of under 0.2 electron followed the gradient poorly. In a few test crystals an s electron was worth about +3.6 mm/s of shift, and a p electron −0.4."]}, "run_times": {"this_property": ["r²SCAN+rVV10 single point with electric field gradients (16 atoms, 84 k-points): 20 s on 16 vCPUs (Intel Xeon).", "r²SCAN+rVV10 single point (16 atoms, 84 k-points): 9 s on 16 vCPUs (AMD EPYC).", "Together these used 7.7 vCPU-minutes."]}}